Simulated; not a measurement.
{"series": "XPS lines: the passivants of one O vacancy (at O241, a vacancy of O) in a stack of amorphous SiO₂ on amorphous InGaZnO₄ (model 2), by the passivant", "what_changes": "the passivant. The atom with the hole differs too, as each member says", "about": "These values are gathered from the members' own records, and the series may have further members that aren't given here. A pair of members is compared in the methods that have both. The methods disagree on it if two put it in opposite orders, each by more than any stated margin, and it's otherwise too close to tell if one is within that margin. Signs are counted likewise. A percentage is null where the mean size is within the margin. Agreement between methods doesn't show that they're right.", "quantities": [{"quantity": "the change that the defect makes in an atom's In 3d binding energy, in eV, with the defect in charge +1", "methods_and_checks": ["XPS binding energies by ΔSCF in VASP 6.6.1, with plane waves to 420 eV and PAW potentials, in the screened hybrid HSE06, the meta-GGA r²SCAN and the GGA PBEsol, each self-consistent. A binding energy is the total energy with one core electron taken from one atom, less the ground state's, with the atoms held. The valence electrons relax about the hole. The hole is spherical and has no spin, and the other core electrons are frozen, so there are no multiplets, spin–orbit splittings, satellites or widths. The structures were relaxed beforehand in our DFT code's HSE06. The runs have the one k-point (¼, ¼, ¼). The electron leaves the cell, and the hole's periodic images are removed by this study's own solution of Komsa and Pasquarello's model, with the layers' calculated optical permittivities. That leaves a lone hole at its nearest interface, with the thick layer on each side going on for ever, and with any layer of under 8.5 Å between them as it is. No layer has free carriers. The defect has the lowest form that a search found near its site, from starts that were built by rule or proposed by learned potentials. It's named as it was built, and its bonds show what it became. Only a few of the added and near atoms have a hole. Most near ones were picked for a bond to an added atom or for the largest change of their potential in our DFT code, so they aren't typical. Each charge has the spin that a search for lower electronic states found in our DFT code, and keeps it with the hole. Of the charges that stayed at the defect, those given are up to three that HSE06 has lowest as the Fermi level crosses the upper half of the gap of amorphous InGaZnO₄, with the one at its top, and the neutral one of a bare O vacancy. None under −4 was tried, and those over +4 only for some impurities and added protons. The defect's own images are removed by that model too, with static permittivities, and its cell is lined up with the clean stack at the far atoms. Each binding energy is calculated as a difference from the same line in a gas. A shift uses no measured value. The valence edge of amorphous InGaZnO₄ is its bulk's, at the layer's middle in the clean stack, in each functional's own bands, and a crystal's includes spin–orbit coupling. Its distance from this cell's last filled level is our DFT code's, with r²SCAN's for PBEsol. A measurement from the Fermi level is higher by that level's height over the edge. Against measurements, this study's HSE06 values (r²SCAN's at metals) were off on average by 0.32 eV (28.4%) in 55 shifts of atoms at interfaces or defects (with the right sign in 50 of the 51 of 0.3 eV or more), 0.33 eV (12.1%) in 16 shifts between layers (with the right sign in 16 of the 16 of 0.3 eV or more) and 0.42 eV (42% of a typical shift of 1 eV) in 38 lines counted from another element's or from a metal's Fermi level. Our marks are 25% with nine right signs in ten for each of the first two groups, and 0.5 eV for the third. By those, the first misses. Without GeO₂'s values, whose miss led us to change Ge's PAW file, the first group was 0.29 eV (26.6%) off, and the first misses. 49 more measured values have no calculated one. A measured peak's assignment to a bonding is itself often inferred, and some were measured on another shell, as Ga's and Ge's 3d. Of the shifts in the first two groups, In's 2 were 0.20 eV (41%) off, too small. As a test of the frozen core, HSE06's shifts between gas molecules were set against all-electron ΔSCF in PySCF: In 3d was, in one shift, within 0.01 eV (1%). Each value is one atom's, in one small model, and atoms of one bonding differ by a few tenths of an eV in a glass. The core is frozen but for the hole."], "members": [{"member": "a vacancy of O, with Cl (built at O241), 0.4 Å into the amorphous SiO₂ from interface 1: In33, bonded to the added Cl, with bonds to four O and one Cl", "note": "With the defect in charge +1, 14 bonds beyond the defect's own atoms have formed or broken, so the changes include a rearrangement of the stack.", "HSE06": 0.63, "r²SCAN": 0.6, "PBEsol": 0.54}, {"member": "a vacancy of O, with F (built at O241), 0.5 Å into the amorphous SiO₂ from interface 1: In33, bonded to the added F, with bonds to five O and one F", "note": "With the defect in charge +1, 14 bonds beyond the defect's own atoms have formed or broken, so the changes include a rearrangement of the stack.", "HSE06": 0.77, "r²SCAN": 0.72, "PBEsol": 0.65}], "agreement": {"margin": 0.1, "all methods": {"on_each_member's_sign": {"agree": 2, "disagree": 0}, "on_each_pair's_order": {"agree": 1, "disagree": 0}}, "r²SCAN against HSE06": {"on_each_member's_sign": {"agree": 2, "disagree": 0}, "on_each_pair's_order": {"agree": 1, "disagree": 0}, "mean_difference": -0.04, "mean_absolute_difference_as_percent_of_the_mean_size": 5.7, "mean_absolute_difference_in_changes_between_members_as_percent_of_their_mean_size": 14.3}, "PBEsol against HSE06": {"on_each_member's_sign": {"agree": 2, "disagree": 0}, "on_each_pair's_order": {"agree": 1, "disagree": 0}, "mean_difference": -0.105, "mean_absolute_difference_as_percent_of_the_mean_size": 15.0, "mean_absolute_difference_in_changes_between_members_as_percent_of_their_mean_size": 21.4}}}, {"quantity": "the change that the defect makes in an atom's O 1s binding energy, in eV, with the defect in charge +1", "methods_and_checks": ["XPS binding energies by ΔSCF in VASP 6.6.1, with plane waves to 420 eV and PAW potentials, in the screened hybrid HSE06, the meta-GGA r²SCAN and the GGA PBEsol, each self-consistent. A binding energy is the total energy with one core electron taken from one atom, less the ground state's, with the atoms held. The valence electrons relax about the hole. The hole is spherical and has no spin, and the other core electrons are frozen, so there are no multiplets, spin–orbit splittings, satellites or widths. The structures were relaxed beforehand in our DFT code's HSE06. The runs have the one k-point (¼, ¼, ¼). The electron leaves the cell, and the hole's periodic images are removed by this study's own solution of Komsa and Pasquarello's model, with the layers' calculated optical permittivities. That leaves a lone hole at its nearest interface, with the thick layer on each side going on for ever, and with any layer of under 8.5 Å between them as it is. No layer has free carriers. The defect has the lowest form that a search found near its site, from starts that were built by rule or proposed by learned potentials. It's named as it was built, and its bonds show what it became. Only a few of the added and near atoms have a hole. Most near ones were picked for a bond to an added atom or for the largest change of their potential in our DFT code, so they aren't typical. Each charge has the spin that a search for lower electronic states found in our DFT code, and keeps it with the hole. Of the charges that stayed at the defect, those given are up to three that HSE06 has lowest as the Fermi level crosses the upper half of the gap of amorphous InGaZnO₄, with the one at its top, and the neutral one of a bare O vacancy. None under −4 was tried, and those over +4 only for some impurities and added protons. The defect's own images are removed by that model too, with static permittivities, and its cell is lined up with the clean stack at the far atoms. Each binding energy is calculated as a difference from the same line in a gas, and put on an absolute scale by the measured O 1s at 539.9 eV in H₂O (as given in Huang, J. Chem. Theory Comput., 20, 7990, 2024). A shift uses no measured value. The valence edge of amorphous InGaZnO₄ is its bulk's, at the layer's middle in the clean stack, in each functional's own bands, and a crystal's includes spin–orbit coupling. Its distance from this cell's last filled level is our DFT code's, with r²SCAN's for PBEsol. A measurement from the Fermi level is higher by that level's height over the edge. Against measurements, this study's HSE06 values (r²SCAN's at metals) were off on average by 0.32 eV (28.4%) in 55 shifts of atoms at interfaces or defects (with the right sign in 50 of the 51 of 0.3 eV or more), 0.33 eV (12.1%) in 16 shifts between layers (with the right sign in 16 of the 16 of 0.3 eV or more) and 0.42 eV (42% of a typical shift of 1 eV) in 38 lines counted from another element's or from a metal's Fermi level. Our marks are 25% with nine right signs in ten for each of the first two groups, and 0.5 eV for the third. By those, the first misses. Without GeO₂'s values, whose miss led us to change Ge's PAW file, the first group was 0.29 eV (26.6%) off, and the first misses. 49 more measured values have no calculated one. A measured peak's assignment to a bonding is itself often inferred, and some were measured on another shell, as Ga's and Ge's 3d. Of the shifts in the first two groups, O's 12 were 0.50 eV (32.1%) off. As a test of the frozen core, HSE06's shifts between gas molecules were set against all-electron ΔSCF in PySCF: O 1s was, on average over 15 shifts, 0.02 eV (1%) off. Each value is one atom's, in one small model, and atoms of one bonding differ by a few tenths of an eV in a glass. The core is frozen but for the hole."], "members": [{"member": "a vacancy of O, with Cl (built at O241), 0.4 Å into the amorphous SiO₂ from interface 1: O207, 2.9 Å from the defect's centre, with bonds to two Si", "note": "With the defect in charge +1, 14 bonds beyond the defect's own atoms have formed or broken, so the changes include a rearrangement of the stack.", "HSE06": -0.51, "r²SCAN": -0.49, "PBEsol": -0.47}, {"member": "a vacancy of O, with F (built at O241), 0.5 Å into the amorphous SiO₂ from interface 1: O207, 3.1 Å from the defect's centre, with bonds to two Si", "note": "With the defect in charge +1, 14 bonds beyond the defect's own atoms have formed or broken, so the changes include a rearrangement of the stack.", "HSE06": -0.44, "r²SCAN": -0.42, "PBEsol": -0.42}], "agreement": {"margin": 0.1, "all methods": {"on_each_member's_sign": {"agree": 2, "disagree": 0}, "on_each_pair's_order": {"agree": 0, "disagree": 0, "too_close_to_tell": 1}}, "r²SCAN against HSE06": {"on_each_member's_sign": {"agree": 2, "disagree": 0}, "on_each_pair's_order": {"agree": 0, "disagree": 0, "too_close_to_tell": 1}, "mean_difference": 0.02, "mean_absolute_difference_as_percent_of_the_mean_size": 4.2, "mean_absolute_difference_in_changes_between_members_as_percent_of_their_mean_size": null}, "PBEsol against HSE06": {"on_each_member's_sign": {"agree": 2, "disagree": 0}, "on_each_pair's_order": {"agree": 0, "disagree": 0, "too_close_to_tell": 1}, "mean_difference": 0.03, "mean_absolute_difference_as_percent_of_the_mean_size": 6.3, "mean_absolute_difference_in_changes_between_members_as_percent_of_their_mean_size": null}}}, {"quantity": "the change that the defect makes in an atom's Si 2p binding energy, in eV, with the defect in charge +1", "methods_and_checks": ["XPS binding energies by ΔSCF in VASP 6.6.1, with plane waves to 420 eV and PAW potentials, in the screened hybrid HSE06, the meta-GGA r²SCAN and the GGA PBEsol, each self-consistent. A binding energy is the total energy with one core electron taken from one atom, less the ground state's, with the atoms held. The valence electrons relax about the hole. The hole is spherical and has no spin, and the other core electrons are frozen, so there are no multiplets, spin–orbit splittings, satellites or widths. The structures were relaxed beforehand in our DFT code's HSE06. The runs have the one k-point (¼, ¼, ¼). The electron leaves the cell, and the hole's periodic images are removed by this study's own solution of Komsa and Pasquarello's model, with the layers' calculated optical permittivities. That leaves a lone hole at its nearest interface, with the thick layer on each side going on for ever, and with any layer of under 8.5 Å between them as it is. No layer has free carriers. The defect has the lowest form that a search found near its site, from starts that were built by rule or proposed by learned potentials. It's named as it was built, and its bonds show what it became. Only a few of the added and near atoms have a hole. Most near ones were picked for a bond to an added atom or for the largest change of their potential in our DFT code, so they aren't typical. Each charge has the spin that a search for lower electronic states found in our DFT code, and keeps it with the hole. Of the charges that stayed at the defect, those given are up to three that HSE06 has lowest as the Fermi level crosses the upper half of the gap of amorphous InGaZnO₄, with the one at its top, and the neutral one of a bare O vacancy. None under −4 was tried, and those over +4 only for some impurities and added protons. The defect's own images are removed by that model too, with static permittivities, and its cell is lined up with the clean stack at the far atoms. Each binding energy is calculated as a difference from the same line in a gas, and put on an absolute scale by the measured Si 2p at 107.3 eV in SiH₄ (as given in Ozaki, arXiv:1607.05544, 2016). A shift uses no measured value. The valence edge of amorphous InGaZnO₄ is its bulk's, at the layer's middle in the clean stack, in each functional's own bands, and a crystal's includes spin–orbit coupling. Its distance from this cell's last filled level is our DFT code's, with r²SCAN's for PBEsol. A measurement from the Fermi level is higher by that level's height over the edge. Against measurements, this study's HSE06 values (r²SCAN's at metals) were off on average by 0.32 eV (28.4%) in 55 shifts of atoms at interfaces or defects (with the right sign in 50 of the 51 of 0.3 eV or more), 0.33 eV (12.1%) in 16 shifts between layers (with the right sign in 16 of the 16 of 0.3 eV or more) and 0.42 eV (42% of a typical shift of 1 eV) in 38 lines counted from another element's or from a metal's Fermi level. Our marks are 25% with nine right signs in ten for each of the first two groups, and 0.5 eV for the third. By those, the first misses. Without GeO₂'s values, whose miss led us to change Ge's PAW file, the first group was 0.29 eV (26.6%) off, and the first misses. 49 more measured values have no calculated one. A measured peak's assignment to a bonding is itself often inferred, and some were measured on another shell, as Ga's and Ge's 3d. Of the shifts in the first two groups, Si's 36 were 0.20 eV (10.8%) off. As a test of the frozen core, HSE06's shifts between gas molecules were set against all-electron ΔSCF in PySCF: Si 2p was, on average over 5 shifts, 0.26 eV (12%) too large. Each value is one atom's, in one small model, and atoms of one bonding differ by a few tenths of an eV in a glass. The core is frozen but for the hole."], "members": [{"member": "a vacancy of O, with Cl (built at O241), 0.4 Å into the amorphous SiO₂ from interface 1: Si144, bonded to the added Cl, with bonds to three O and one Cl", "note": "With the defect in charge +1, 14 bonds beyond the defect's own atoms have formed or broken, so the changes include a rearrangement of the stack.", "HSE06": 0.85, "r²SCAN": 0.8, "PBEsol": 0.75}, {"member": "a vacancy of O, with F (built at O241), 0.5 Å into the amorphous SiO₂ from interface 1: Si144, bonded to the added F, with bonds to three O and one F", "note": "With the defect in charge +1, 14 bonds beyond the defect's own atoms have formed or broken, so the changes include a rearrangement of the stack.", "HSE06": 1.05, "r²SCAN": 1.03, "PBEsol": 0.95}], "agreement": {"margin": 0.1, "all methods": {"on_each_member's_sign": {"agree": 2, "disagree": 0}, "on_each_pair's_order": {"agree": 1, "disagree": 0}}, "r²SCAN against HSE06": {"on_each_member's_sign": {"agree": 2, "disagree": 0}, "on_each_pair's_order": {"agree": 1, "disagree": 0}, "mean_difference": -0.035, "mean_absolute_difference_as_percent_of_the_mean_size": 3.7, "mean_absolute_difference_in_changes_between_members_as_percent_of_their_mean_size": 15.0}, "PBEsol against HSE06": {"on_each_member's_sign": {"agree": 2, "disagree": 0}, "on_each_pair's_order": {"agree": 1, "disagree": 0}, "mean_difference": -0.1, "mean_absolute_difference_as_percent_of_the_mean_size": 10.5, "mean_absolute_difference_in_changes_between_members_as_percent_of_their_mean_size": 0.0}}}]}